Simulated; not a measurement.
{"property": "capture of carriers at a defect's level", "host": "germanium", "formula": "Ge", "space_group": "Fd-3m", "defect": "In on a site of Ge next to an interstitial F", "symbol": "In_Ge–F_i", "level": "(-1/-2)", "method": "Every value is calculated by DFT, and not measured, in a plane-wave PAW program. The cell has 216 sites, on the measured lattice (at 298 K, doi:10.1107/S0021889875010965). Each charge's start came from a search of many sites, shapes and spins in r²SCAN and HSE06, on an earlier build. HSE06 relaxed those starts. To find two states that a downhill path joins, one charge's structure is then given the other charge and relaxed. There is no spin–orbit coupling, dispersion term, vibrational entropy or narrowing of the gap by vibrations.", "no_result_in_HSE06": "In_Ge–F_i(-1) has a carrier that is spread over the cell. When the lowest In_Ge–F_i(-2) was given a hole, a carrier stayed spread over the cell as it relaxed. No two localised states with their level in the gap were obtained. So it has no curves, which doesn't show that the real defect lacks this level.", "run_times": ["HSE06 relaxation and search for lower electronic states in the DFT code, 3 runs (217 atoms): 50 to 93 s each on one H100."]}